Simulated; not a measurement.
{"property": "XPS core-level shifts at a defect", "host": "silicon", "formula": "Si", "space_group": "Fd-3m", "defect": "N on a site of Si next to an interstitial C", "symbol": "N_Si–C_i(-1)", "charge": -1, "series": ["Core-level shifts of N in silicon", "Core-level shifts of C in silicon", "Core-level shifts of the host's atoms around a guest on a site of Si next to an interstitial C in silicon"], "method": "Every value is calculated by DFT, and not measured, in the plane-wave PAW program VASP 6.6.1. The cell has 216 sites, on a lattice from r²SCAN in our DFT code, with one mean-value k-point, a cutoff of 410 eV and the PAW files C, N and Si_GW. The start is the lowest state of this charge in an earlier search of many sites, shapes and spins, in r²SCAN and HSE06. Its relaxation is in the meta-GGA r²SCAN, as a closed shell. That state's bonds, charges and core levels are used to choose at most three atoms, within 5.5 Å of the defect. On that structure, r²SCAN, the screened hybrid HSE06 and the GGA PBEsol give each one's binding energy as the difference of two total energies (ΔSCF), without and with a whole core hole. Its electron leaves the cell, the valence electrons relax, and the atoms and the other core electrons are held. The hole has no spin, and there is no spin–orbit coupling. Such an energy holds a constant of the PAW file, so only its shift is given, from a reference in the same supercell. Our own code aligns each cell with the perfect one by its far atoms' core levels, and takes out the potential of a charged defect's images, as Kumagai and Oba's point charges (Phys. Rev. B 89, 195205) in the crystal's calculated static permittivity. The warm-ups start from neutral atoms' density, which in a charged cell draws a harmless warning from VASP's mixer (BRMIX).", "definitions": "A positive shift is to a higher binding energy. It's that between two peaks of one sample, with one Fermi level, in the limit of few defects. A defect that moves the Fermi level also moves all the peaks together, which isn't counted. A charged defect's own potential is counted, with no screening by free carriers or by a nearby defect of the other sign. The initial-state part is from the Kohn–Sham core level in the ground state, and the screening part is the rest, which is negative where the electrons screen the hole better than at the reference. The final state is the one that an SCF with a closed shell reached, and there are no satellites, widths or intensities. Few atoms lie beside a dilute defect, so a shift doesn't show that its peak could be seen. A small v is a vacancy.", "lab_check": "This method missed its lab check, whose mark was a mean miss of 25%. On 36 shifts of a host's atom with one or two known bonds changed, r²SCAN's mean miss was 0.63 eV, or 56% of the measured shifts' mean size (59% in HSE06 and 52% in PBEsol). Of the 34 that were measured at 0.3 eV or more, it gave 33 the right sign and 1 almost no shift, but it gave the smaller shift of Si–H in silicon the wrong sign. All are lines of O, C, Si, Ge or As, so no metal's line was checked, and none was measured at a lone defect in a bulk crystal. They are of the same bond at a surface, at an interface or in a film, where its strain, screening and charge differ. Our shift was too large in 13 of the 14 where our defect was charged (mostly O–H), and too small in 15 of the 22 where it was neutral. On 6 shifts between two forms of a guest, mostly in heavily doped or implanted samples, r²SCAN's mean miss was 2.55 eV (89%), with every sign right. Most of that miss is from two shifts in SiO₂ between forms of opposite charge, which it made about 2.5 times too large.", "known_error": "In our tests in r²SCAN, a cell about twice as large moved 35 shifts at 16 charged defects by a mean 0.02 eV (1.5% of their mean size) and at most 0.08, and 12 shifts at 6 neutral ones by a mean 0.04 eV (6%) and at most 0.15, at a deep defect in silicon. A cutoff of 600 eV with harder PAW files for the light elements moved 20 shifts by a mean 0.01 eV (0.7%). Like atoms' core levels in the perfect cells differ by up to 0.04 eV, and mostly by under 0.01, so a shift of under 0.1 eV means little. Searching 61 defects again, with three times the random moves, found a lower state at 7 of their 183 stable charges (4%).", "notes": ["With one k-point, atoms that should be alike beside a deep defect in silicon can differ in their places and shifts, and the most shifted of them is the one given. ", "In our tests on a few gas molecules, the frozen core of this PAW file for Si made Si 2p shifts about 10% larger than all-electron ΔSCF's in PySCF with bonds to F or Cl, and about 20% with bonds to O."], "lines": [{"line": "N 1s", "atom": "N1", "which": "the defect's own N", "neighbours_in_r²SCAN": "3 Si at 1.76 to 1.78 Å", "against": "the line of N_Si(-1) in the same crystal", "shift_eV": {"r²SCAN": -0.26, "HSE06": -0.31, "PBEsol": -0.21}, "agreement_between_methods": "The three methods agree on the sign. They span 0.10 eV, or 38% of their mean size.", "parts_in_r²SCAN_eV": {"initial_state": -0.5, "screening": 0.24}, "alignment_and_images_included_in_r²SCAN_eV": 0.02, "reference_sites_in_r²SCAN": [{"neighbours": "3 Si at 1.83 Å"}]}, {"line": "C 1s", "atom": "C2", "which": "the defect's own C", "neighbours_in_r²SCAN": "4 Si at 1.94 to 2.00 Å", "against": "the line of C_Si(0) in the same crystal", "shift_eV": {"r²SCAN": -0.78, "HSE06": -0.82, "PBEsol": -0.69}, "agreement_between_methods": "The three methods agree on the sign. They span 0.13 eV, or 17% of their mean size.", "parts_in_r²SCAN_eV": {"initial_state": -0.82, "screening": 0.04}, "alignment_and_images_included_in_r²SCAN_eV": -0.19, "reference_sites_in_r²SCAN": [{"neighbours": "4 Si at 2.01 to 2.02 Å"}]}, {"line": "Si 2p", "atom": "Si3", "which": "the Si whose bonds the defect changes most, or one of several such, which is on or near a site of its own, 1.8 Å from the nearest part of the defect", "neighbours_in_r²SCAN": "1 N at 1.76 Å, 1 C at 1.94 Å and 2 Si at 2.38 to 2.65 Å", "against": "the line of Si in the perfect crystal", "shift_eV": {"r²SCAN": -0.17, "HSE06": -0.27, "PBEsol": -0.1}, "agreement_between_methods": "The three methods don't settle the sign, as at least one is within 0.1 eV of zero. They span 0.17 eV, or 94% of their mean size.", "parts_in_r²SCAN_eV": {"initial_state": 0.02, "screening": -0.19}, "alignment_and_images_included_in_r²SCAN_eV": -0.22, "reference_sites_in_r²SCAN": [{"neighbours": "4 Si at 2.36 Å"}]}], "structure_in_r²SCAN": {"shape": "One N lies 0.92 Å from a 4-fold site of Si, with 3 Si at 1.76 to 1.78 Å. One C lies on a 4-fold site of Si, with 4 Si at 1.94 to 2.00 Å. Those two atoms are 3.10 Å apart. Of the host's other atoms, these have drawn apart: Si–Si from 2.36 to 3.14 Å.", "largest_force_eV_per_Å": 0.03, "triplet_above_the_closed_shell_at_this_structure_and_k_point_eV": 0.51, "nearest_and_most_shifted_atoms": {"columns": "atom, x, y and z (Å from the defect's middle), and initial-state shift (eV; C 1s, N 1s and Si 2p) from its own site in the perfect crystal, or for one of the defect's own atoms from its reference", "rows": ["N1 -1.233 0.645 -0.684 -0.50", "C2 1.233 -0.644 0.684 -0.82", "Si3 0.452 0.188 -0.880 +0.02", "Si4 -1.833 1.929 0.380 +0.28", "Si5 -1.886 -0.415 -1.962 +0.27", "Si6 2.293 0.557 1.802 +0.19", "Si7 -0.064 -1.730 1.740 +0.40", "Si8 2.265 -1.783 -0.591 +0.25", "Si9 1.215 2.101 -2.081 -0.43", "Si10 -3.105 0.757 1.947 -0.38", "Si11 -3.124 -1.974 -0.764 -0.41", "Si12 -3.125 0.819 -3.518 -0.37", "Si13 -3.102 3.496 -0.828 -0.32", "Si14 3.754 -0.597 3.265 -0.30", "Si15 3.744 -3.256 0.584 -0.34", "Si16 -0.369 -1.729 -3.287 -0.15", "Si17 2.483 3.541 -0.781 -0.37", "Si18 2.487 0.811 -3.537 -0.42"]}, "references": {"C_Si(0)": "One C lies on a 4-fold site of Si, with 4 Si at 2.01 to 2.02 Å.", "N_Si(-1)": "One N lies 0.76 Å from a 4-fold site of Si, with 3 Si at 1.83 Å."}, "primitive_cell_Å": ["0.0000 2.7221 -2.7221", "-2.7221 -2.7221 0.0000", "0.0000 2.7221 2.7221"], "supercell_matrix": [[-3, -6, -3], [-3, 0, 3], [-3, 0, -3]], "nearest_image_Å": 16.3}, "run_times": ["r²SCAN relaxation in VASP, with core levels and a triplet's single point, 2 runs (216 to 217 atoms): 1,553 to 3,123 s each on 16 vCPUs (AMD EPYC).", "r²SCAN relaxation of the perfect cell in VASP, with core levels and Bader charges (216 atoms): 645 s on 16 vCPUs (AMD EPYC).", "r²SCAN relaxation in VASP, with core levels, a triplet's single point and Bader charges (216 atoms): 1,351 s on 16 vCPUs (AMD EPYC).", "r²SCAN single point in VASP, and its Bader charges in critic2 (216 atoms): 600 s on 16 vCPUs (AMD EPYC).", "r²SCAN single points without a core hole and with each, in VASP, from a semilocal warm-up, 4 runs (216 to 217 atoms): 972 to 1,624 s each on 16 vCPUs (AMD EPYC, Intel Xeon).", "HSE06 single point without a core hole, in VASP, from a semilocal warm-up, 4 runs (216 to 217 atoms): 1,360 to 2,861 s each on 16 vCPUs (AMD EPYC).", "HSE06 single point with a core hole, in VASP, from a semilocal warm-up, 6 runs (216 to 217 atoms): 1,426 to 2,843 s each on 16 vCPUs (AMD EPYC, Intel Xeon).", "PBEsol single points without a core hole and with each, in VASP, from a semilocal warm-up, 4 runs (216 to 217 atoms): 415 to 1,515 s each on 16 vCPUs (AMD EPYC, Intel Xeon).", "PBEsol single point without a core hole, in VASP, from a semilocal warm-up (216 atoms): 205 s on 16 vCPUs (AMD EPYC)."]}